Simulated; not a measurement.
{"material": "amorphous Si₄₄Al₃₃Ca₂₃ oxynitride with 50% N", "nominal_atomic_percent": {"Al": 14.45, "Ca": 10.07, "N": 28.11, "O": 28.11, "Si": 19.26}, "how_its_cells_were_made": "The learned potential PET-MAD-S 1.6 cooled 6 melts of about 102 atoms (starting temperature 3500 to 4100 K) at 77 to 90 K/ps, with its pressure corrected to DFT's, to 45% of their starting temperature, and then to 300 K in a few ps. VASP, in r²SCAN+rVV10 without spin, then relaxed each glass's atoms and volume at 0 K. Springs kept the hot anions from pairing. So fast a quench leaves more disorder than a real glass has, and the composition may really crystallise or unmix.", "cell": "Number 6 of 6. One cell's values scatter about the glass's.", "atoms_in_the_cell": {"Al": 14, "Ca": 11, "N": 28, "O": 28, "Si": 19}, "structure": {"method": "A learned potential's quench, last relaxed in r²SCAN+rVV10 by our DFT code.", "cubic_cell_side_angstrom": 10.746, "positions_angstrom": {"Al": [[8.05, 0.66, 1.41], [9.41, 4.0, 6.11], [5.41, 7.88, 3.84], [8.0, 1.77, 6.6], [6.79, 10.2, 3.9], [1.13, 10.0, 10.72], [10.58, 1.94, 0.81], [10.22, 5.02, 1.17], [3.76, 10.19, 10.61], [5.31, 1.83, 6.57], [4.83, 4.94, 10.61], [3.74, 10.58, 4.66], [7.21, 8.98, 0.18], [3.23, 6.84, 9.02]], "Ca": [[2.44, 6.89, 1.46], [7.3, 5.44, 2.32], [0.99, 9.13, 4.62], [5.72, 9.01, 7.28], [0.93, 4.54, 8.46], [9.09, 7.01, 5.1], [4.09, 4.73, 3.04], [5.42, 2.21, 1.16], [2.15, 2.15, 5.6], [9.13, 8.89, 8.21], [7.66, 3.35, 9.5]], "N": [[4.78, 0.68, 9.56], [4.43, 6.73, 10.38], [9.15, 3.05, 7.7], [4.85, 6.92, 2.4], [1.79, 5.38, 3.51], [2.62, 2.54, 9.93], [7.95, 5.16, 6.08], [1.94, 7.16, 5.82], [5.51, 5.13, 6.71], [8.56, 9.64, 1.23], [10.58, 1.3, 9.77], [6.99, 5.46, 9.01], [7.37, 8.35, 3.61], [0.6, 2.73, 3.75], [0.17, 4.91, 5.51], [9.43, 6.78, 9.3], [0.55, 3.66, 0.59], [4.98, 9.68, 3.67], [1.06, 2.07, 7.65], [6.53, 0.54, 2.42], [6.61, 1.1, 7.68], [4.05, 2.77, 7.5], [9.37, 0.49, 7.16], [5.4, 9.21, 0.72], [7.14, 7.17, 0.49], [3.85, 0.41, 1.48], [2.89, 9.71, 5.92], [9.29, 1.78, 2.11]], "O": [[5.18, 3.34, 9.84], [9.8, 4.96, 2.9], [10.13, 0.31, 4.39], [1.47, 6.74, 9.36], [8.63, 4.92, 0.36], [4.41, 1.34, 5.17], [2.32, 0.44, 3.68], [3.15, 4.76, 0.66], [4.75, 7.7, 5.48], [2.19, 0.0, 9.49], [2.5, 9.0, 0.48], [10.05, 8.15, 3.18], [9.0, 2.54, 5.02], [7.31, 1.24, 10.52], [3.22, 5.19, 8.33], [7.08, 9.69, 9.27], [5.73, 4.39, 1.29], [7.69, 10.72, 5.31], [2.79, 2.65, 1.98], [6.11, 4.61, 4.01], [0.2, 6.61, 0.83], [9.78, 8.95, 5.93], [1.13, 0.64, 1.26], [3.76, 7.98, 7.82], [7.31, 7.51, 7.16], [2.96, 4.51, 5.8], [6.62, 2.79, 5.84], [10.74, 8.9, 10.02]], "Si": [[4.16, 2.28, 9.14], [0.08, 7.26, 10.08], [3.26, 8.11, 6.22], [5.36, 7.43, 0.86], [6.96, 5.92, 7.4], [2.47, 1.03, 2.19], [6.53, 4.4, 5.52], [1.77, 5.65, 5.21], [8.05, 6.18, 10.09], [0.39, 4.4, 3.76], [9.3, 10.46, 5.69], [1.5, 1.47, 9.17], [9.91, 1.89, 3.73], [4.01, 4.45, 7.12], [10.17, 1.71, 8.05], [8.68, 8.63, 2.56], [5.16, 10.28, 2.07], [2.22, 3.45, 0.61], [6.46, 0.51, 9.24]]}}, "density": {"method": "The volume that VASP's r²SCAN+rVV10 gave after the learned potential's quench.", "known_error": "It was 4% from the measured density (root mean square) in 45 oxide glasses and dense films.", "g_per_cm3": 2.93}, "thermal_conductivity": {"method": "Calculated by the harmonic theory of Allen and Feldman, in r²SCAN+rVV10 without spin, by our plane-wave PAW DFT code. That relaxed the cell's atoms again at its volume, to 0.003 eV/Å, and found its force constants by perturbation theory, at 500 eV and Γ. They were interpolated to 4×4×4 wavevectors, with the long-ranged forces of the Born charges. A mode's diffusivity sums its couplings to the others by the heat flux, and we gave that sum's delta function a Gaussian's standard deviation of 1.4 meV, which is four spacings of the lower half of the modes. The modes have Bose–Einstein statistics, and the structure is frozen at every temperature. Anharmonicity, the long free paths of sound waves, any electrons' heat and a film's interfaces are left out.", "known_error": "It usually reads low, and it failed its check on films. For about 55 bulk oxide glasses at room temperature, it gave a median 0.8 of the measured value, and 0.65 to 1.1 for eight in ten. About a quarter of those were measured as diffusivities, which we multiplied by our own heat capacities. For 19 oxide and nitride films the median was 0.8 too, but that range was 0.5 to 1.6, and it predicted the changes between one laboratory's films no better than assuming none. In–Zn and In–Ga–Zn oxides read 0.45 to 0.75, and no oxide of Hf or Zr could be checked. Other temperatures are nearly unchecked, and the cold values can be much lower still, as Si₃N₄'s was at 100 K.", "at_300_k_w_per_m_k": 1.05, "along_x_y_and_z_at_300_k_w_per_m_k": [1.12, 0.975, 1.06], "by_temperature_w_per_m_k": {"100 K": 0.458, "150 K": 0.686, "200 K": 0.849, "250 K": 0.966, "300 K": 1.05, "400 K": 1.16, "500 K": 1.23, "600 K": 1.27}}, "dielectric_response": {"method": "Perturbation theory in r²SCAN+rVV10 by our DFT code, on a shifted 2×2×2 mesh, with the ions' part from the harmonic modes at Γ. One soft mode can dominate that part in a cell.", "known_error": "These weren't themselves checked against measurements. In 356 oxide cells both constants were a median 2% above those of a method in VASP, whose static constant erred by about 25% against measured oxides. That one was 1.6 to 1.8 times too high for five of nine films with much La or Zr, and only 0.4 to 0.6 of the four highest measured constants, those of Nb₂O₅, SrTa₂O₆, LaLuO₃ and a bismuth borate.", "electronic_dielectric_constant": 3.42, "static_dielectric_constant": 11.1, "mean_born_charges_e": {"Al": 2.65, "Ca": 2.43, "N": -2.3, "O": -2.0, "Si": 2.98}}, "run_times": ["r²SCAN+rVV10 relaxation, perturbation theory with a field and Allen–Feldman sums in our DFT code (100 atoms): 373 s on 16 vCPUs (AMD EPYC)."]}